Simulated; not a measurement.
{"molecule": "Hf(OMe)4(CO)", "what": "How carbonyltetramethoxohafnium ionises, takes up an electron and breaks into ions, in the gas", "formula": "C5H12HfO5", "ligands": {"OMe": "methoxo", "CO": "carbonyl"}, "about": "Each species is calculated as one molecule in vacuum, in its lowest form found. Molecules are chosen to fill series, and some have never been made.", "series": ["The ions of Hf(CO)X4, in the gas", "The ions of Hf(OMe)4L (L neutral), in the gas", "Ions by the loss of X from Hf(CO)X4, in the gas", "Ions by the loss of OMe from Hf(OMe)4L (L neutral), in the gas", "Ions by the loss of CO from Hf(CO)X4, in the gas", "Ions by the loss of L from Hf(OMe)4L (L neutral), in the gas"], "method": {"program": "PySCF 2.15.1, with density fitting. Our own code converges most of its orbitals, by direct minimisation, moves the atoms, and does some of its sums in a faster order.", "structures": "Relaxed in ωB97X-D3(BJ) and def2-TZVP (def2-SVP on C and H past 12 atoms), with core potentials beyond Kr, and with diffuse s and p functions for an anion. Differences of its forces gave the harmonic vibrations. Hirshfeld's charges and spins rest on spherical, spin-restricted Hartree–Fock atoms in their ground configurations, with fractional fillings.", "search": "A neutral's shapes, conformers and spins were searched with the learned potential OrbMol-v2, and then with DFT. Each ion was relaxed in its likely spins, first in def2-SVP, from the neutral's structure, from forms that the potential proposed and, with up to 8 atoms, from stretched and bent ones. It's the lowest form that any start reached, even if its bonds changed. Other isomers weren't searched for, and may lie lower.", "energies": "Differences of single points on those structures, with all electrons and scalar relativity (X2C), in x2c-TZVPPall with diffuse s, p and d functions (on H, x2c-TZVPall with a diffuse s). Each electronic state is the lowest found in ωB97X-D3(BJ), and the other methods start from it. Open shells are unrestricted, and so is a singlet where that was found to lower it. The main method is ωB97M-V, whose VV10 term is added after convergence, and B2GP-PLYP is a double hybrid. Each species has the spin that is lowest in ωB97M-V, unless all three other functionals put another lower. PBE0, and r²SCAN more so, tend to spread a hole or an extra electron too widely, which makes such ions too stable. An anion counts only if it holds its electron, in ωB97M-V and at its own structure, since the energy of one that doesn't depends on the basis.", "shared_terms": "Every method's value includes the same spin–orbit shift, from two-component X2C with Boettger's screening, in a split-valence basis, with 30% exact and 70% non-collinear Slater exchange, whose spin part is scaled where a transition metal's spin would otherwise change. In tests that scaling itself lowered a state by up to 0.14 eV (2% of an ionisation energy), and which states had it isn't recorded. The shift can also miss much of a degenerate level's lowering, which matters most in small radicals of heavy metals. Adiabatic values and thresholds are for 0 K, with the same unscaled zero-point energies. Vertical ones have none. An affinity is positive where the anion lies below the neutral.", "neutrals_whose_search_was_refined_in_PBE0-D3(BJ)_in_dft": ["Hf(OMe)4(CO)", "OCH3", "Hf(OMe)4", "CO"]}, "checks_against_measurements": ["On 24 measured vertical ionisation energies of transition metals' compounds (d⁰ and d¹⁰ halides and oxides, metallocenes and two carbonyls), ωB97M-V is off by a mean of 0.22 eV (2.3%), which passes the limit of 5% that was set beforehand, as do its trends. It had no case like this one, so this counts as unchecked.", "On 23 measured adiabatic ionisation energies of transition metals' compounds (small oxides, carbonyls, Cp compounds and three monofluorides), ωB97M-V is off by a mean of 0.22 eV (2.9%), which passes the limit of 5% that was set beforehand, as do its trends. It had no case like this one, so this counts as unchecked.", "On 36 measured adiabatic electron affinities of transition metals' compounds (mostly oxides and carbonyls, with only two halides), ωB97M-V is off by a mean of 0.20 eV (9.8%), which passes the limit of 12% that was set beforehand, as do its trends. It had no case like this one, so this counts as unchecked.", "On 14 measured vertical detachment energies (two thirds of them of metal halides' closed-shell anions), ωB97M-V is off by a mean of 0.13 eV (2.7%), but that is too few to judge. It gave no value for 1 more. Its mean signed error is -2.0%, and its largest is 0.22 eV. Its differences between related molecules are 17% off, and 5 of the 5 that are clearly not zero have the right sign. The other methods' mean errors are PBE0-D3(BJ) 11.1% on 14, r²SCAN-D4 15.0% on 14, B2GP-PLYP-D3(BJ) 5.4% on 14, CCSD(T) 1.2% on 14.", "On 16 measured thresholds of dissociative ionisation (of halomethanes, three hydrides and three carbonyls), ωB97M-V is off by a mean of 0.25 eV (2.1%), which passes the limit of 3% that was set beforehand, as do its trends. It had no case like this one, so this counts as unchecked.", "Vertical affinities and the other thresholds have no check of their own."], "check_of_the_search": "120 of these molecules, of up to 25 atoms, were drawn at random and calculated again from other starts, with twice the search. Of 63 main-group ones, 59 kept their ionisation energies and adiabatic affinity within 0.05 eV (about 0.5% of an ionisation energy), and in 1 a value changed by over 0.2 eV or only one search found the ion. Of 57 with a transition metal, 54 kept their ionisation energies and adiabatic affinity within 0.05 eV (about 0.5% of an ionisation energy), and in none a value changed by over 0.2 eV or only one search found the ion.", "check_in_a_second_code": "Psi4 1.11 repeated ωB97M-V's single points for 56 small molecules drawn at random, from its own first guess and with no search for the electronic state. Of 99 adiabatic ionisation energies and affinities, 88 agree within 0.02 eV (about 0.2% of an ionisation energy, or 1% of an affinity), and 9 differ by over 0.1 eV. In 8 of those Psi4's total energies are the higher, as they would be if it stopped in a higher state. The median difference is 0.3 meV. ", "ionisation": {"vertical_ionisation_energy": {"eV": {"ωB97M-V": 9.55, "PBE0-D3(BJ)": 8.95, "r²SCAN-D4": 8.46, "B2GP-PLYP-D3(BJ)": 9.63}, "agreement": "They agree on its sign, and span 1.17 eV (12% of ωB97M-V's).", "of_which_eV": {"spin–orbit": 0.0}}, "adiabatic_ionisation_energy": {"eV": {"ωB97M-V": 8.69, "PBE0-D3(BJ)": 8.49, "r²SCAN-D4": 8.32, "B2GP-PLYP-D3(BJ)": 8.68}, "agreement": "They agree on its sign, and span 0.37 eV (4% of ωB97M-V's).", "of_which_eV": {"zero-point": -0.01, "spin–orbit": 0.03}}, "the_ion's_relaxation_from_the_neutral's_structure_in_ωB97M-V_eV": -0.88, "the_orbital_that_is_emptied_in_ωB97M-V": {"percent_on": {"O 2p": 79, "H 1s": 14, "C 2p": 6}, "rms_radius_Å": 2.3, "without_that_electron_it_is_a": "doublet"}}, "attachment": {"adiabatic_electron_affinity": {"eV": {"ωB97M-V": 0.33, "PBE0-D3(BJ)": 0.55, "r²SCAN-D4": 0.69, "B2GP-PLYP-D3(BJ)": 0.29}, "agreement": "They agree on its sign, and span 0.40 eV (121% of ωB97M-V's).", "of_which_eV": {"zero-point": 0.03, "spin–orbit": -0.04}}, "anion's_vertical_detachment_energy": {"eV": {"ωB97M-V": 1.71, "PBE0-D3(BJ)": 1.8, "r²SCAN-D4": 1.73, "B2GP-PLYP-D3(BJ)": 1.55}, "agreement": "They agree on its sign, and span 0.25 eV (15% of ωB97M-V's).", "of_which_eV": {"spin–orbit": 0.0}}, "the_extra_electron's_orbital_in_the_relaxed_anion_in_ωB97M-V": {"percent_on": {"C 2p": 52, "O 2p": 27, "Hf 5d": 15, "beyond the free atoms' filled and partly filled shells": 5}, "rms_radius_Å": 1.7, "without_that_electron_it_is_a": "singlet"}, "notes": ["At the neutral's structure, Hf(OMe)4(CO)⁻ isn't bound in these calculations, so no vertical affinity is given."]}, "breaking": {"a_threshold_is": "The least energy that an electron has to bring, for two parts at rest in their lowest forms. An ion can appear later than that, since no barrier or rate of breaking is calculated, and attachment happens only at the molecule's resonances, which aren't calculated either. A negative threshold means that the step gives out energy. To break a bond into neutrals or an ion pair, an electron usually has to excite the molecule first, which can take several eV more than the energy given. Only the breaks that are listed were calculated, and another, such as one within a ligand or the loss of H2 or HX, may need less.", "breaks": [{"parts": [{"species": "Hf(OMe)3(CO)", "name": "carbonyltrimethoxohafnium", "spins": {"Hf(OMe)3(CO)": "doublet", "Hf(OMe)3(CO)⁺": "singlet", "Hf(OMe)3(CO)⁻": "triplet"}, "in_ωB97M-V_eV": {"adiabatic ionisation energy": 5.51, "adiabatic electron affinity": 0.69}}, {"species": "OCH3", "name": "methoxy radical", "spins": {"OCH3": "doublet", "OCH3⁺": "singlet", "OCH3⁻": "singlet"}, "in_ωB97M-V_eV": {"adiabatic ionisation energy, to OCH3⁺ (rearranged)": 7.17, "adiabatic electron affinity": 1.46}, "notes": ["OCH3⁺ has 1 stretched or broken C–H bond (1.89 Å) and 1 new O–H contact at a bonding distance (0.98 Å).", "In the search's def2-SVP, the lowest form with the neutral's bonds is a triplet 3.5 eV higher, which may not be a minimum."]}], "thresholds": [{"bond dissociation energy at 0 K": "Hf(OMe)4(CO) → Hf(OMe)3(CO) + OCH3", "eV": {"ωB97M-V": 4.51, "PBE0-D3(BJ)": 4.09, "r²SCAN-D4": 4.03, "B2GP-PLYP-D3(BJ)": 4.55}, "agreement": "They agree on its sign, and span 0.52 eV (12% of ωB97M-V's).", "of_which_eV": {"zero-point": -0.11, "spin–orbit": 0.0}}, {"dissociative ionisation": "e⁻ + Hf(OMe)4(CO) → Hf(OMe)3(CO)⁺ + OCH3 + 2 e⁻", "eV": {"ωB97M-V": 10.02, "PBE0-D3(BJ)": 9.82, "r²SCAN-D4": 9.78, "B2GP-PLYP-D3(BJ)": 9.98}, "agreement": "They agree on its sign, and span 0.24 eV (2% of ωB97M-V's).", "of_which_eV": {"zero-point": -0.05, "spin–orbit": 0.02}, "dissociation_energy_of_Hf(OMe)4(CO)⁺_into_these_in_ωB97M-V_eV": 1.34}, {"dissociative ionisation": "e⁻ + Hf(OMe)4(CO) → Hf(OMe)3(CO) + OCH3⁺ (rearranged) + 2 e⁻", "eV": {"ωB97M-V": 11.69, "PBE0-D3(BJ)": 11.46, "r²SCAN-D4": 11.47, "B2GP-PLYP-D3(BJ)": 11.73}, "agreement": "They agree on its sign, and span 0.27 eV (2% of ωB97M-V's).", "of_which_eV": {"zero-point": 0.0, "spin–orbit": 0.0}, "dissociation_energy_of_Hf(OMe)4(CO)⁺_into_these_in_ωB97M-V_eV": 3.0}, {"dissociative attachment": "e⁻ + Hf(OMe)4(CO) → Hf(OMe)3(CO)⁻ + OCH3", "eV": {"ωB97M-V": 3.82, "PBE0-D3(BJ)": 3.27, "r²SCAN-D4": 3.16, "B2GP-PLYP-D3(BJ)": 3.92}, "agreement": "They agree on its sign, and span 0.76 eV (20% of ωB97M-V's).", "of_which_eV": {"zero-point": -0.17, "spin–orbit": 0.02}, "dissociation_energy_of_Hf(OMe)4(CO)⁻_into_these_in_ωB97M-V_eV": 4.16}, {"dissociative attachment": "e⁻ + Hf(OMe)4(CO) → Hf(OMe)3(CO) + OCH3⁻", "eV": {"ωB97M-V": 3.05, "PBE0-D3(BJ)": 2.72, "r²SCAN-D4": 2.64, "B2GP-PLYP-D3(BJ)": 3.06}, "agreement": "They agree on its sign, and span 0.42 eV (14% of ωB97M-V's).", "of_which_eV": {"zero-point": -0.14, "spin–orbit": 0.0}, "dissociation_energy_of_Hf(OMe)4(CO)⁻_into_these_in_ωB97M-V_eV": 3.38}, {"ion pair": "e⁻ + Hf(OMe)4(CO) → Hf(OMe)3(CO)⁺ + OCH3⁻ + e⁻", "eV": {"ωB97M-V": 8.56, "PBE0-D3(BJ)": 8.44, "r²SCAN-D4": 8.4, "B2GP-PLYP-D3(BJ)": 8.48}, "agreement": "They agree on its sign, and span 0.16 eV (2% of ωB97M-V's).", "of_which_eV": {"zero-point": -0.08, "spin–orbit": 0.02}}]}, {"parts": [{"species": "Hf(OMe)4", "name": "tetramethoxohafnium", "spins": {"Hf(OMe)4": "singlet", "Hf(OMe)4⁺": "doublet", "Hf(OMe)4⁻": "doublet"}, "in_ωB97M-V_eV": {"adiabatic ionisation energy": 9.12, "adiabatic electron affinity": -0.78}}, {"species": "CO", "name": "carbon monoxide", "spins": {"CO": "singlet", "CO⁺": "doublet"}, "in_ωB97M-V_eV": {"adiabatic ionisation energy": 14.21}, "notes": ["No form of CO⁻ was found that holds its electron and lies less than 1 eV above CO, in ωB97X-D3(BJ) and without zero-point energy."]}], "thresholds": [{"bond dissociation energy at 0 K": "Hf(OMe)4(CO) → Hf(OMe)4 + CO", "eV": {"ωB97M-V": 0.1, "PBE0-D3(BJ)": 0.11, "r²SCAN-D4": 0.12, "B2GP-PLYP-D3(BJ)": 0.11}, "agreement": "They agree on its sign, and span 0.02 eV (20% of ωB97M-V's).", "of_which_eV": {"zero-point": -0.03, "spin–orbit": 0.0}}, {"dissociative ionisation": "e⁻ + Hf(OMe)4(CO) → Hf(OMe)4⁺ + CO + 2 e⁻", "eV": {"ωB97M-V": 9.22, "PBE0-D3(BJ)": 9.05, "r²SCAN-D4": 8.87, "B2GP-PLYP-D3(BJ)": 9.29}, "agreement": "They agree on its sign, and span 0.42 eV (5% of ωB97M-V's).", "of_which_eV": {"zero-point": -0.07, "spin–orbit": 0.02}, "dissociation_energy_of_Hf(OMe)4(CO)⁺_into_these_in_ωB97M-V_eV": 0.53}, {"dissociative ionisation": "e⁻ + Hf(OMe)4(CO) → Hf(OMe)4 + CO⁺ + 2 e⁻", "eV": {"ωB97M-V": 14.31, "PBE0-D3(BJ)": 14.08, "r²SCAN-D4": 13.95, "B2GP-PLYP-D3(BJ)": 14.14}, "agreement": "They agree on its sign, and span 0.36 eV (3% of ωB97M-V's).", "of_which_eV": {"zero-point": -0.02, "spin–orbit": 0.0}, "dissociation_energy_of_Hf(OMe)4(CO)⁺_into_these_in_ωB97M-V_eV": 5.62}, {"dissociative attachment": "e⁻ + Hf(OMe)4(CO) → Hf(OMe)4⁻ + CO", "eV": {"ωB97M-V": 0.87, "PBE0-D3(BJ)": 0.81, "r²SCAN-D4": 0.73, "B2GP-PLYP-D3(BJ)": 0.94}, "agreement": "They agree on its sign, and span 0.21 eV (24% of ωB97M-V's).", "of_which_eV": {"zero-point": -0.09, "spin–orbit": 0.07}, "dissociation_energy_of_Hf(OMe)4(CO)⁻_into_these_in_ωB97M-V_eV": 1.2}, {"ion pair": "e⁻ + Hf(OMe)4(CO) → Hf(OMe)4⁻ + CO⁺ + e⁻", "eV": {"ωB97M-V": 15.09, "PBE0-D3(BJ)": 14.79, "r²SCAN-D4": 14.56, "B2GP-PLYP-D3(BJ)": 14.96}, "agreement": "They agree on its sign, and span 0.53 eV (4% of ωB97M-V's).", "of_which_eV": {"zero-point": -0.09, "spin–orbit": 0.07}}]}], "notes": ["In ωB97M-V the lowest dissociative ionisation here is e⁻ + Hf(OMe)4(CO) → Hf(OMe)4⁺ + CO + 2 e⁻, at 9.22 eV. It's the lowest in the other methods too.", "In ωB97M-V the lowest dissociative attachment here is e⁻ + Hf(OMe)4(CO) → Hf(OMe)4⁻ + CO, at 0.87 eV. It's the lowest in the other methods too."]}, "structures": [{"species": "Hf(OMe)4(CO)", "spin": "singlet", "in_ωB97X-D3(BJ)": {"parts": [{"part": "Hf", "count": 1, "Hirshfeld_charge_e": 0.81}, {"part": "OMe", "count": 3, "distances_Å": {"Hf–O": 1.94}, "Hirshfeld_charge_e": -0.24}, {"part": "OMe", "count": 1, "distances_Å": {"Hf–O": 1.928}, "Hirshfeld_charge_e": -0.22}, {"part": "CO", "count": 1, "distances_Å": {"Hf–C": 2.914}, "Hirshfeld_charge_e": 0.11}], "angles_degrees": {"C–Hf–O": [68, 77, 175], "O–Hf–O": [106, 107, 112, 113]}, "zero_point_energy_eV": 4.683, "atoms_Å": "Hf 0.000 0.000 0.000; C -0.798 0.627 3.148; O -0.556 0.528 1.782; H -1.883 0.683 3.353; H -0.394 -0.248 3.692; H -0.326 1.534 3.568; C 3.277 -0.436 -0.109; O 1.926 -0.119 -0.204; H 3.675 -0.763 -1.086; H 3.866 0.438 0.223; H 3.447 -1.254 0.618; C -1.576 -2.739 -1.067; O -0.909 -1.607 -0.611; H -2.671 -2.607 -1.000; H -1.305 -3.628 -0.465; H -1.321 -2.953 -2.120; C -0.918 2.512 -1.962; O -0.565 1.427 -1.167; H -1.630 2.206 -2.751; H -0.029 2.947 -2.455; H -1.397 3.304 -1.359; C 0.708 -2.316 1.620; O 0.703 -3.395 1.947"}}, {"species": "Hf(OMe)4(CO)⁺", "spin": "doublet", "⟨S²⟩_in_ωB97M-V": 0.75, "starts_relaxed": {"by the learned potential": 33, "by DFT": 3}, "in_ωB97X-D3(BJ)": {"parts": [{"part": "Hf", "count": 1, "Hirshfeld_charge_e": 0.83, "Hirshfeld_spin": 0.01}, {"part": "OMe", "count": 3, "distances_Å": {"Hf–O": 1.912}, "Hirshfeld_charge_e": -0.15, "Hirshfeld_spin": 0.0}, {"part": "OMe", "count": 1, "distances_Å": {"Hf–O": 2.24}, "Hirshfeld_charge_e": 0.33, "Hirshfeld_spin": 0.95}, {"part": "CO", "count": 1, "distances_Å": {"Hf–C": 2.504}, "Hirshfeld_charge_e": 0.25, "Hirshfeld_spin": 0.0}], "angles_degrees": {"C–Hf–O": [87, 178], "O–Hf–O": [91, 94, 119, 121]}, "zero_point_energy_eV": 4.673, "atoms_Å": "Hf 0.000 0.000 0.000; C -1.390 2.166 2.098; O -0.823 1.282 1.155; H -2.472 2.269 1.919; H -1.237 1.780 3.118; H -0.914 3.157 2.022; C 3.289 0.034 -0.422; O 1.889 0.044 -0.236; H 3.762 0.793 0.220; H 3.695 -0.958 -0.170; H 3.526 0.255 -1.475; C -1.784 -2.552 -1.148; O -1.050 -1.451 -0.655; H -1.689 -2.604 -2.243; H -2.847 -2.448 -0.880; H -1.394 -3.487 -0.715; C -1.173 2.294 -2.062; O -0.403 1.180 -1.860; H -1.876 2.071 -2.896; H -0.507 3.067 -2.514; H -1.680 2.663 -1.159; C 0.411 -1.369 2.056; O 0.596 -1.975 2.978"}}, {"species": "Hf(OMe)4(CO)⁻", "spin": "doublet", "⟨S²⟩_in_ωB97M-V": 0.75, "starts_relaxed": {"by the learned potential": 33, "by DFT": 3}, "in_ωB97X-D3(BJ)": {"parts": [{"part": "Hf", "count": 1, "Hirshfeld_charge_e": 0.7, "Hirshfeld_spin": 0.2}, {"part": "OMe", "count": 2, "distances_Å": {"Hf–O": 2.018}, "Hirshfeld_charge_e": -0.33, "Hirshfeld_spin": 0.02}, {"part": "OMe", "count": 1, "distances_Å": {"Hf–O": 2.006}, "Hirshfeld_charge_e": -0.34, "Hirshfeld_spin": 0.01}, {"part": "OMe", "count": 1, "distances_Å": {"Hf–O": 1.994}, "Hirshfeld_charge_e": -0.32, "Hirshfeld_spin": 0.02}, {"part": "CO", "count": 1, "distances_Å": {"Hf–C": 2.28}, "Hirshfeld_charge_e": -0.36, "Hirshfeld_spin": 0.73}], "angles_degrees": {"C–Hf–O": [81, 82, 123, 125], "O–Hf–O": [92, 93, 97, 98, 112, 163]}, "zero_point_energy_eV": 4.649, "atoms_Å": "Hf 0.000 0.000 0.000; C -0.057 0.991 3.122; O 0.229 0.939 1.772; H -1.002 1.540 3.324; H -0.169 -0.020 3.567; H 0.747 1.510 3.685; C 2.970 1.023 0.061; O 1.902 0.357 -0.527; H 3.832 0.341 0.218; H 3.327 1.855 -0.581; H 2.700 1.452 1.047; C -0.921 -2.571 -1.831; O -0.404 -1.371 -1.390; H -1.852 -2.424 -2.418; H -1.168 -3.254 -0.991; H -0.202 -3.106 -2.487; C -1.720 2.616 -0.185; O -1.238 1.419 -0.696; H -1.507 3.462 -0.873; H -1.268 2.864 0.797; H -2.821 2.582 -0.045; C -0.694 -1.673 1.385; O -1.036 -2.556 2.099"}}], "run_times": ["ωB97X-D3(BJ) relaxations of a neutral species, with its vibrations, and its single points in four functionals and with spin–orbit coupling, and its ions at that structure, its Hartree–Fock orbitals and its dipole in small fields, in PySCF, 2 runs (21 to 23 atoms): 1,127 to 1,866 s each on 16 vCPUs (AMD EPYC).", "search over the ions' shapes, conformers and spins, with the learned potential OrbMol-v2, 4 runs (5 to 23 atoms): 34 to 204 s each on 4 vCPUs (AMD EPYC).", "ωB97X-D3(BJ) relaxations of a cation, with its vibrations, and its single points in four functionals and with spin–orbit coupling, in PySCF, 2 runs (21 to 23 atoms): 2,013 to 2,412 s each on 16 vCPUs (AMD EPYC).", "ωB97X-D3(BJ) relaxations of an anion, with its vibrations, and its single points in four functionals and with spin–orbit coupling, in PySCF, 2 runs (21 to 23 atoms): 2,236 to 3,089 s each on 16 vCPUs (AMD EPYC, Intel Xeon).", "search over shapes, conformers and spins, with the learned potential OrbMol-v2 (18 atoms): 49 s on 4 vCPUs (AMD EPYC).", "ωB97X-D3(BJ) relaxations of a neutral species, with its vibrations, and its single points in four functionals and with spin–orbit coupling, and its ions at that structure, its Hartree–Fock orbitals and its dipole in small fields, in PySCF (18 atoms): 3,056 s on 8 vCPUs (AMD EPYC).", "ωB97X-D3(BJ) relaxations of a cation, with its vibrations, and its single points in four functionals and with spin–orbit coupling, in PySCF (18 atoms): 830 s on 8 vCPUs (AMD EPYC).", "ωB97X-D3(BJ) relaxations of an anion, with its vibrations, and its single points in four functionals and with spin–orbit coupling, in PySCF (18 atoms): 1,716 s on 8 vCPUs (AMD EPYC).", "ωB97X-D3(BJ) relaxations of a neutral species, with its vibrations, and its single points in four functionals and with spin–orbit coupling, and its ions at that structure, its Hartree–Fock orbitals and its dipole in small fields, in PySCF, 2 runs (2 to 5 atoms): 21 to 64 s each on 4 vCPUs (AMD EPYC).", "ωB97X-D3(BJ) relaxations of a cation, with its vibrations, and its single points in four functionals and with spin–orbit coupling, in PySCF, 2 runs (2 to 5 atoms): 26 to 71 s each on 4 vCPUs (AMD EPYC).", "ωB97X-D3(BJ) relaxations of an anion, with its vibrations, and its single points in four functionals and with spin–orbit coupling, in PySCF (5 atoms): 70 s on 4 vCPUs (AMD EPYC).", "ωB97X-D3(BJ) relaxations of an anion, in PySCF (2 atoms): 14 s on 4 vCPUs (AMD EPYC)."]}